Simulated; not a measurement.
{"material": "amorphous La₂Si₂O₇ on InAlAs₂", "family": "amorphous insulators on silicon, germanium and other cubic channels", "design": {"channel": "InAlAs2", "host": "Si", "guest": "La", "share": 0.5, "nitrogen": 0}, "what": "one periodic stack of amorphous La₂Si₂O₇ and InAlAs₂(001), with two interfaces", "formula": "Al24In24La26As40O103Si26", "method": "A stack is periodic, with two abrupt interfaces on InAlAs₂(001), and has no native oxide, interlayer, hydrogen or fixed charge. Both of the channel's faces end in Al and In. The insulator has just enough extra anions to take the electrons of the faces' cut bonds. The channel is an unstrained, ordered cell of eight atoms, and not a random alloy. The insulator was melted and quenched between the faces by the learned potential PET-MAD, with every mass set to 25 u, under restraints that keep the channel whole, its back bonds free of anions, the anions apart and the film unpolarised. Then r²SCAN relaxed it for up to about eight steps at one k-point, with the channel's inner planes held, and lined up the two sides by the potentials at their atoms. The insulator's edges are medians over 6 cells of the glass alone, which PET-MAD quenched and r²SCAN relaxed. They are from PBE0 with 1/ε∞ of exact exchange, in one snapshot of PET-MAD's zero-point and 300 K vibrations. The channel's edges are HSE06's at r²SCAN's lattice, with the valence edge raised as spin–orbit coupling raises r²SCAN's. The code is our DFT code, but for the channel's lattice and spin–orbit shift and the glass's ε∞, which are VASP's.", "check_against_measurements": {"summary": "This method failed its check, against internal photoemission from one group on 12 channels and photoemission from seven groups on silicon. Between channels, a change in the insulator's conduction edge over the channel's valence edge was 0.68 eV off (root mean square), where 0.5 was allowed and predicting no change gives 0.70. A change of insulator was 0.69 eV off for electrons, against 0.64, and 0.87 for holes, against 0.92. Without silica, both were about twice as far off as predicting no change. Against internal photoemission, the conduction edges of insulators other than silica lay 0.5 eV too low on silicon, on average, and 0.5 eV too high on germanium. Barriers for holes were 0.7 eV too high on average, and Al₂O₃'s and HfO₂'s on silicon 0.9 to 2.3 eV too high. Nine of the alloy channels weren't compared, SiGe among them. The channel's gap, which the barrier for electrons subtracts, is unchecked, as are the density, the permittivity and the bonds.", "properties": {}}, "caveats": ["The potential feels no long-range field, and it sets where the ions near the interface end up, and so the interface's dipole. Melting eight pairs again in r²SCAN moved their mean barriers by up to 0.7 eV, and the standard errors leave that out.", "A stack has a gap if r²SCAN gives it over 0.3 eV at its one k-point. The others are averaged in, and the mean is unsound if they are the majority.", "By our own rule, a cell is partly crystallised if its cations' strongest Bragg peak is over half a perfect crystal's. Glassy ones have 0.15 to 0.4 of it, and some lie between.", "The hybrid's gaps of these glasses can miss those of real films by about 2 eV either way. Silica's is 9.9 eV against a measured 8.9 (Afanas'ev and Stesmans, 2000)."], "this_stack": {"electron_barrier_ev": 2.864, "hole_barrier_ev": 2.524, "r2scan_gap_at_one_k_point_ev": 1.999}, "mean_of_all_stacks": {"electron_barrier_ev": 2.53, "hole_barrier_ev": 2.861, "percent_with_a_gap": 100.0}, "partly_crystallised": false, "strongest_bragg_peak_of_the_cations": 0.184, "mean_atom_of_the_channel_faces": {"bonds_to_insulator_anions": 2.0, "bonds_to_insulator_cations": 0.062, "bonds_along_the_face": 0.0, "share_with_under_four_bonds": 0.0}, "largest_force_left_ev_angstrom": 0.053, "quench_ps": 13.8, "structure_from_learned_potential": {"lattice_angstrom": [[11.771, 0.0, 0.0], [0.0, 11.771, 0.0], [0.0, 0.0, 33.216]], "sites_fractional": [["Al", 0.0023, 0.9928, 0.4438], ["In", 0.2478, 0.2377, 0.4404], ["Al", 0.0347, 0.5287, 0.448], ["In", 0.2423, 0.7344, 0.4374], ["Al", 0.5264, 0.0293, 0.4413], ["In", 0.7423, 0.2297, 0.4484], ["Al", 0.5138, 0.4988, 0.4417], ["In", 0.7891, 0.7916, 0.4348], ["As", 0.1168, 0.3795, 0.4012], ["As", 0.3933, 0.1303, 0.3965], ["As", 0.1179, 0.8758, 0.397], ["As", 0.3958, 0.6246, 0.3981], ["As", 0.6275, 0.3696, 0.3998], ["As", 0.8942, 0.1306, 0.4015], ["As", 0.6178, 0.8831, 0.3979], ["As", 0.8994, 0.627, 0.4004], ["Al", 0.0015, 0.2542, 0.3551], ["In", 0.2534, 0.0018, 0.3537], ["Al", 0.0039, 0.7516, 0.3533], ["In", 0.2544, 0.5013, 0.3545], ["Al", 0.507, 0.2577, 0.3536], ["In", 0.7574, 0.009, 0.3544], ["Al", 0.5045, 0.7538, 0.3542], ["In", 0.7561, 0.5033, 0.3559], ["As", 0.1142, 0.125, 0.3101], ["As", 0.3858, 0.375, 0.3101], ["As", 0.1142, 0.625, 0.3101], ["As", 0.3858, 0.875, 0.3101], ["As", 0.6142, 0.125, 0.3101], ["As", 0.8858, 0.375, 0.3101], ["As", 0.6142, 0.625, 0.3101], ["As", 0.8858, 0.875, 0.3101], ["Al", 0.0, 0.0, 0.2658], ["In", 0.25, 0.25, 0.2658], ["Al", 0.0, 0.5, 0.2658], ["In", 0.25, 0.75, 0.2658], ["Al", 0.5, 0.0, 0.2658], ["In", 0.75, 0.25, 0.2658], ["Al", 0.5, 0.5, 0.2658], ["In", 0.75, 0.75, 0.2658], ["As", 0.1142, 0.375, 0.2215], ["As", 0.3858, 0.125, 0.2215], ["As", 0.1142, 0.875, 0.2215], ["As", 0.3858, 0.625, 0.2215], ["As", 0.6142, 0.375, 0.2215], ["As", 0.8858, 0.125, 0.2215], ["As", 0.6142, 0.875, 0.2215], ["As", 0.8858, 0.625, 0.2215], ["Al", 0.0, 0.25, 0.1772], ["In", 0.25, 0.0, 0.1772], ["Al", 0.0, 0.75, 0.1772], ["In", 0.25, 0.5, 0.1772], ["Al", 0.5, 0.25, 0.1772], ["In", 0.75, 0.0, 0.1772], ["Al", 0.5, 0.75, 0.1772], ["In", 0.75, 0.5, 0.1772], ["As", 0.1142, 0.125, 0.1329], ["As", 0.3858, 0.375, 0.1329], ["As", 0.1142, 0.625, 0.1329], ["As", 0.3858, 0.875, 0.1329], ["As", 0.6142, 0.125, 0.1329], ["As", 0.8858, 0.375, 0.1329], ["As", 0.6142, 0.625, 0.1329], ["As", 0.8858, 0.875, 0.1329], ["Al", 0.0036, 0.9987, 0.0881], ["In", 0.2486, 0.2486, 0.088], ["Al", 0.0007, 0.5, 0.0907], ["In", 0.2491, 0.7519, 0.0878], ["Al", 0.5017, 0.0003, 0.0881], ["In", 0.7495, 0.2481, 0.0892], ["Al", 0.5053, 0.5001, 0.0902], ["In", 0.7445, 0.7515, 0.0871], ["As", 0.114, 0.3829, 0.0458], ["As", 0.3917, 0.1278, 0.0442], ["As", 0.12, 0.8808, 0.0422], ["As", 0.3987, 0.6294, 0.0468], ["As", 0.6204, 0.3798, 0.046], ["As", 0.8901, 0.1297, 0.0448], ["As", 0.6109, 0.879, 0.0392], ["As", 0.8813, 0.6143, 0.0468], ["Al", 0.9973, 0.2646, 0.0003], ["In", 0.2737, 0.9981, 0.9981], ["Al", 0.9972, 0.7403, 0.0064], ["In", 0.2795, 0.4844, 0.0083], ["Al", 0.4934, 0.2717, 0.0024], ["In", 0.7752, 0.987, 0.002], ["Al", 0.4733, 0.7662, 0.9963], ["In", 0.7714, 0.475, 0.9987], ["Si", 0.5869, 0.6045, 0.9272], ["La", 0.6515, 0.8653, 0.8965], ["O", 0.9797, 0.4423, 0.4862], ["O", 0.5937, 0.8677, 0.7681], ["O", 0.0706, 0.6522, 0.9734], ["O", 0.3402, 0.2197, 0.8077], ["O", 0.4351, 0.038, 0.6922], ["Si", 0.3232, 0.838, 0.8364], ["La", 0.4182, 0.8624, 0.7354], ["O", 0.1316, 0.623, 0.4691], ["Si", 0.545, 0.3157, 0.58], ["La", 0.2719, 0.5569, 0.799], ["O", 0.6091, 0.437, 0.5788], ["O", 0.7832, 0.5434, 0.8244], ["La", 0.9995, 0.9865, 0.6418], ["O", 0.6737, 0.8919, 0.5815], ["Si", 0.0451, 0.7018, 0.7777], ["La", 0.3153, 0.5015, 0.6112], ["O", 0.5219, 0.2657, 0.7692], ["O", 0.1938, 0.9613, 0.6166], ["O", 0.7692, 0.0137, 0.7941], ["O", 0.2803, 0.272, 0.5007], ["La", 0.8718, 0.4982, 0.7617], ["O", 0.7952, 0.0581, 0.5414], ["Si", 0.2149, 0.8298, 0.629], ["O", 0.037, 0.9006, 0.9299], ["La", 0.858, 0.8668, 0.5363], ["La", 0.5853, 0.135, 0.6546], ["O", 0.9008, 0.3532, 0.9706], ["Si", 0.6156, 0.5726, 0.59], ["O", 0.3392, 0.4095, 0.7637], ["O", 0.2491, 0.0086, 0.9365], ["O", 0.6423, 0.2182, 0.585], ["La", 0.4789, 0.8211, 0.6134], ["La", 0.6129, 0.654, 0.8034], ["O", 0.7845, 0.5279, 0.5092], ["O", 0.0999, 0.0649, 0.4752], ["O", 0.9563, 0.7042, 0.5556], ["O", 0.6963, 0.2879, 0.82], ["O", 0.4926, 0.2454, 0.8958], ["O", 0.5604, 0.5116, 0.6977], ["La", 0.1496, 0.6589, 0.6932], ["O", 0.7422, 0.745, 0.4935], ["O", 0.0714, 0.4412, 0.9324], ["O", 0.5873, 0.215, 0.9679], ["O", 0.2533, 0.5503, 0.9482], ["La", 0.0981, 0.3086, 0.6687], ["O", 0.9149, 0.2663, 0.7863], ["Si", 0.387, 0.3585, 0.5116], ["O", 0.6862, 0.3965, 0.7499], ["O", 0.6867, 0.5307, 0.9488], ["O", 0.7282, 0.6478, 0.7501], ["O", 0.0514, 0.3825, 0.7388], ["O", 0.8498, 0.8455, 0.6301], ["O", 0.9013, 0.9034, 0.4649], ["Si", 0.3595, 0.9144, 0.5113], ["La", 0.1284, 0.3672, 0.5438], ["O", 0.3387, 0.5629, 0.6816], ["O", 0.8931, 0.8305, 0.9853], ["O", 0.0333, 0.5877, 0.8053], ["Si", 0.5961, 0.178, 0.921], ["Si", 0.0405, 0.2735, 0.7683], ["O", 0.601, 0.5864, 0.4687], ["O", 0.8058, 0.2997, 0.5025], ["O", 0.4942, 0.6133, 0.608], ["La", 0.4234, 0.0709, 0.8617], ["O", 0.0573, 0.9251, 0.5376], ["O", 0.2433, 0.1526, 0.6641], ["O", 0.4764, 0.0529, 0.6028], ["O", 0.0898, 0.7712, 0.6367], ["O", 0.4287, 0.4089, 0.4694], ["O", 0.8453, 0.7877, 0.9074], ["O", 0.6384, 0.6577, 0.8856], ["Si", 0.6689, 0.4217, 0.7008], ["O", 0.9766, 0.6763, 0.7362], ["O", 0.5633, 0.0441, 0.916], ["Si", 0.1099, 0.0303, 0.7393], ["La", 0.0863, 0.1035, 0.9129], ["La", 0.9078, 0.6447, 0.8637], ["O", 0.9164, 0.4049, 0.5597], ["Si", 0.9488, 0.377, 0.9227], ["O", 0.6235, 0.6388, 0.5468], ["O", 0.4873, 0.285, 0.535], ["O", 0.3529, 0.7063, 0.8311], ["O", 0.1058, 0.1492, 0.5509], ["La", 0.6804, 0.4157, 0.8763], ["O", 0.6386, 0.8929, 0.6582], ["O", 0.3632, 0.9233, 0.8016], ["O", 0.5903, 0.9861, 0.8389], ["O", 0.0868, 0.1821, 0.9734], ["O", 0.5442, 0.7132, 0.9539], ["O", 0.4481, 0.884, 0.5463], ["O", 0.2872, 0.8089, 0.4932], ["La", 0.1441, 0.7174, 0.5388], ["Si", 0.6137, 0.3519, 0.7891], ["O", 0.2413, 0.2011, 0.8754], ["O", 0.1022, 0.9864, 0.7845], ["O", 0.9957, 0.0041, 0.8521], ["O", 0.6264, 0.1073, 0.468], ["O", 0.725, 0.6053, 0.6169], ["O", 0.6474, 0.3068, 0.6769], ["O", 0.2026, 0.3276, 0.6062], ["La", 0.3508, 0.3825, 0.9136], ["O", 0.1772, 0.7175, 0.7639], ["La", 0.8473, 0.2022, 0.5798], ["O", 0.8697, 0.4689, 0.9002], ["O", 0.9994, 0.8028, 0.8088], ["O", 0.3446, 0.2187, 0.7267], ["Si", 0.8659, 0.4194, 0.5137], ["O", 0.51, 0.7211, 0.6859], ["O", 0.2807, 0.7566, 0.5941], ["O", 0.3312, 0.4485, 0.5421], ["O", 0.037, 0.964, 0.7067], ["O", 0.4378, 0.9787, 0.4784], ["O", 0.7125, 0.2192, 0.8994], ["O", 0.1041, 0.645, 0.8965], ["O", 0.2649, 0.4065, 0.848], ["O", 0.4454, 0.3053, 0.6128], ["O", 0.8136, 0.9824, 0.9394], ["O", 0.2457, 0.0169, 0.7284], ["La", 0.2937, 0.1387, 0.5965], ["Si", 0.4548, 0.6028, 0.7043], ["Si", 0.3189, 0.106, 0.7009], ["Si", 0.2364, 0.2773, 0.835], ["O", 0.3797, 0.8769, 0.8794], ["O", 0.7726, 0.0544, 0.6295], ["Si", 0.6853, 0.6232, 0.5041], ["Si", 0.6702, 0.9246, 0.8042], ["O", 0.7849, 0.4912, 0.6911], ["O", 0.0783, 0.1668, 0.7378], ["O", 0.5574, 0.4548, 0.8147], ["Si", 0.3862, 0.2844, 0.7663], ["La", 0.7147, 0.6964, 0.6871], ["O", 0.9634, 0.2628, 0.897], ["La", 0.593, 0.0482, 0.5415], ["Si", 0.7352, 0.9207, 0.6248], ["O", 0.4975, 0.508, 0.9121], ["O", 0.3834, 0.3545, 0.983], ["Si", 0.1264, 0.0374, 0.5233], ["O", 0.9839, 0.1872, 0.6333], ["O", 0.2905, 0.8148, 0.6698], ["O", 0.1837, 0.8682, 0.8468], ["Si", 0.1191, 0.5716, 0.9369], ["O", 0.43, 0.6407, 0.7509], ["O", 0.3542, 0.8389, 0.981], ["O", 0.717, 0.8145, 0.8309], ["La", 0.2274, 0.8169, 0.9247], ["Si", 0.0662, 0.9185, 0.8246], ["O", 0.1254, 0.271, 0.8071], ["La", 0.9457, 0.5832, 0.6064], ["O", 0.2659, 0.0101, 0.5283], ["Si", 0.9049, 0.8753, 0.938], ["La", 0.8338, 0.1502, 0.8369], ["O", 0.0799, 0.51, 0.6557], ["O", 0.1317, 0.5461, 0.5726]]}, "structure_after_r2scan": {"lattice_angstrom": [[11.771, 0.0, 0.0], [0.0, 11.771, 0.0], [0.0, 0.0, 33.216]], "sites_fractional": [["Al", 0.9975, 0.9913, 0.4414], ["In", 0.2247, 0.2133, 0.4419], ["Al", 0.028, 0.5236, 0.4472], ["In", 0.2379, 0.7284, 0.4375], ["Al", 0.5185, 0.0272, 0.4407], ["In", 0.7343, 0.2249, 0.4491], ["Al", 0.5107, 0.4942, 0.441], ["In", 0.7831, 0.7873, 0.4338], ["As", 0.1132, 0.3725, 0.402], ["As", 0.3855, 0.1305, 0.3969], ["As", 0.1157, 0.8715, 0.3968], ["As", 0.3928, 0.6221, 0.3981], ["As", 0.623, 0.3641, 0.3994], ["As", 0.8885, 0.1313, 0.4012], ["As", 0.6127, 0.8803, 0.3979], ["As", 0.8952, 0.6246, 0.3997], ["Al", 0.9989, 0.253, 0.3551], ["In", 0.2517, 0.9992, 0.3538], ["Al", 0.0011, 0.749, 0.3532], ["In", 0.2508, 0.4967, 0.3555], ["Al", 0.5021, 0.2544, 0.3536], ["In", 0.7538, 0.0058, 0.3548], ["Al", 0.5015, 0.7515, 0.354], ["In", 0.752, 0.4993, 0.3561], ["As", 0.1142, 0.125, 0.3101], ["As", 0.3858, 0.375, 0.3101], ["As", 0.1142, 0.625, 0.3101], ["As", 0.3858, 0.875, 0.3101], ["As", 0.6142, 0.125, 0.3101], ["As", 0.8858, 0.375, 0.3101], ["As", 0.6142, 0.625, 0.3101], ["As", 0.8858, 0.875, 0.3101], ["Al", 0.0, 0.0, 0.2658], ["In", 0.25, 0.25, 0.2658], ["Al", 0.0, 0.5, 0.2658], ["In", 0.25, 0.75, 0.2658], ["Al", 0.5, 0.0, 0.2658], ["In", 0.75, 0.25, 0.2658], ["Al", 0.5, 0.5, 0.2658], ["In", 0.75, 0.75, 0.2658], ["As", 0.1142, 0.375, 0.2215], ["As", 0.3858, 0.125, 0.2215], ["As", 0.1142, 0.875, 0.2215], ["As", 0.3858, 0.625, 0.2215], ["As", 0.6142, 0.375, 0.2215], ["As", 0.8858, 0.125, 0.2215], ["As", 0.6142, 0.875, 0.2215], ["As", 0.8858, 0.625, 0.2215], ["Al", 0.0, 0.25, 0.1772], ["In", 0.25, 0.0, 0.1772], ["Al", 0.0, 0.75, 0.1772], ["In", 0.25, 0.5, 0.1772], ["Al", 0.5, 0.25, 0.1772], ["In", 0.75, 0.0, 0.1772], ["Al", 0.5, 0.75, 0.1772], ["In", 0.75, 0.5, 0.1772], ["As", 0.1142, 0.125, 0.1329], ["As", 0.3858, 0.375, 0.1329], ["As", 0.1142, 0.625, 0.1329], ["As", 0.3858, 0.875, 0.1329], ["As", 0.6142, 0.125, 0.1329], ["As", 0.8858, 0.375, 0.1329], ["As", 0.6142, 0.625, 0.1329], ["As", 0.8858, 0.875, 0.1329], ["Al", 0.0009, 0.9999, 0.088], ["In", 0.2476, 0.2493, 0.0877], ["Al", 0.9998, 0.4998, 0.09], ["In", 0.2477, 0.7525, 0.0876], ["Al", 0.5007, 0.9999, 0.0876], ["In", 0.748, 0.2492, 0.0891], ["Al", 0.5043, 0.5005, 0.0896], ["In", 0.7444, 0.7507, 0.0868], ["As", 0.1094, 0.3789, 0.045], ["As", 0.3885, 0.1264, 0.044], ["As", 0.1134, 0.8782, 0.0428], ["As", 0.3944, 0.6277, 0.0463], ["As", 0.6164, 0.3777, 0.0454], ["As", 0.8848, 0.1276, 0.0445], ["As", 0.606, 0.8744, 0.0392], ["As", 0.8766, 0.6109, 0.046], ["Al", 0.9892, 0.2614, 0.9996], ["In", 0.263, 0.9985, 0.9991], ["Al", 0.9906, 0.7397, 0.0061], ["In", 0.2743, 0.4819, 0.0081], ["Al", 0.489, 0.269, 0.0015], ["In", 0.7682, 0.9843, 0.0018], ["Al", 0.4648, 0.7649, 0.9954], ["In", 0.7629, 0.4746, 0.9968], ["Si", 0.5751, 0.6045, 0.9256], ["La", 0.643, 0.8661, 0.8947], ["O", 0.97, 0.4406, 0.4859], ["O", 0.5737, 0.8685, 0.7676], ["O", 0.0663, 0.6551, 0.9728], ["O", 0.3278, 0.2311, 0.8069], ["O", 0.4189, 0.0502, 0.6969], ["Si", 0.307, 0.8495, 0.8357], ["La", 0.3978, 0.8638, 0.7354], ["O", 0.1243, 0.6189, 0.4681], ["Si", 0.5312, 0.3141, 0.5792], ["La", 0.2535, 0.5646, 0.8021], ["O", 0.5953, 0.4353, 0.5768], ["O", 0.7711, 0.5387, 0.8237], ["La", 0.9724, 0.981, 0.6476], ["O", 0.6641, 0.8885, 0.5808], ["Si", 0.0317, 0.7048, 0.7763], ["La", 0.3075, 0.4907, 0.6105], ["O", 0.4961, 0.2792, 0.7619], ["O", 0.16, 0.9616, 0.6162], ["O", 0.7595, 0.0085, 0.7869], ["O", 0.2714, 0.267, 0.4991], ["La", 0.8567, 0.5003, 0.7594], ["O", 0.7824, 0.0596, 0.5412], ["Si", 0.1927, 0.8326, 0.6289], ["O", 0.0262, 0.8979, 0.9301], ["La", 0.8476, 0.8722, 0.5335], ["La", 0.5693, 0.1304, 0.6553], ["O", 0.8907, 0.3503, 0.9708], ["Si", 0.6011, 0.5719, 0.5873], ["O", 0.3114, 0.4212, 0.763], ["O", 0.2353, 0.0078, 0.9384], ["O", 0.6268, 0.2155, 0.5862], ["La", 0.4567, 0.8198, 0.6137], ["La", 0.598, 0.6557, 0.8013], ["O", 0.7788, 0.5301, 0.5116], ["O", 0.102, 0.0724, 0.47], ["O", 0.9468, 0.7161, 0.5575], ["O", 0.6647, 0.2792, 0.8172], ["O", 0.485, 0.2486, 0.896], ["O", 0.5439, 0.5106, 0.6975], ["La", 0.1365, 0.6509, 0.6927], ["O", 0.7357, 0.7442, 0.4927], ["O", 0.0581, 0.4432, 0.9336], ["O", 0.5832, 0.2116, 0.9674], ["O", 0.2448, 0.5462, 0.9483], ["La", 0.0801, 0.3056, 0.6691], ["O", 0.8968, 0.2681, 0.7874], ["Si", 0.3775, 0.3529, 0.5101], ["O", 0.673, 0.3961, 0.7486], ["O", 0.6723, 0.5291, 0.9481], ["O", 0.7131, 0.6485, 0.7487], ["O", 0.031, 0.3822, 0.7386], ["O", 0.8226, 0.8365, 0.6378], ["O", 0.8924, 0.9053, 0.4618], ["Si", 0.351, 0.9126, 0.5103], ["La", 0.1184, 0.3664, 0.5421], ["O", 0.3249, 0.5625, 0.6797], ["O", 0.8839, 0.827, 0.9853], ["O", 0.0235, 0.5912, 0.8047], ["Si", 0.589, 0.1784, 0.9199], ["Si", 0.0215, 0.2739, 0.7684], ["O", 0.604, 0.5827, 0.465], ["O", 0.7932, 0.3009, 0.5023], ["O", 0.4801, 0.6123, 0.6059], ["La", 0.419, 0.0778, 0.8576], ["O", 0.0476, 0.9262, 0.528], ["O", 0.2258, 0.1486, 0.6635], ["O", 0.4551, 0.0526, 0.6037], ["O", 0.0724, 0.7673, 0.6395], ["O", 0.427, 0.4074, 0.4698], ["O", 0.8359, 0.7827, 0.9067], ["O", 0.6264, 0.658, 0.8841], ["Si", 0.6531, 0.4212, 0.6993], ["O", 0.9632, 0.6747, 0.7353], ["O", 0.5553, 0.0453, 0.9139], ["Si", 0.0901, 0.0313, 0.7415], ["La", 0.074, 0.1011, 0.9117], ["La", 0.8992, 0.6382, 0.863], ["O", 0.9066, 0.4006, 0.5597], ["Si", 0.938, 0.3756, 0.9228], ["O", 0.6062, 0.6359, 0.5435], ["O", 0.4759, 0.278, 0.5344], ["O", 0.3412, 0.7191, 0.8292], ["O", 0.0942, 0.1492, 0.5469], ["La", 0.6671, 0.4148, 0.8732], ["O", 0.6111, 0.9004, 0.6569], ["O", 0.3468, 0.937, 0.8016], ["O", 0.5922, 0.9978, 0.8366], ["O", 0.0786, 0.1785, 0.973], ["O", 0.5329, 0.7137, 0.9523], ["O", 0.4377, 0.8849, 0.546], ["O", 0.2797, 0.8062, 0.4927], ["La", 0.132, 0.7172, 0.5373], ["Si", 0.5918, 0.3528, 0.7857], ["O", 0.2295, 0.1971, 0.8736], ["O", 0.0875, 0.9974, 0.7879], ["O", 0.971, 0.9988, 0.8534], ["O", 0.6185, 0.1032, 0.468], ["O", 0.7104, 0.6044, 0.6142], ["O", 0.632, 0.3062, 0.6754], ["O", 0.1856, 0.3239, 0.6054], ["La", 0.3404, 0.3808, 0.9131], ["O", 0.1638, 0.7214, 0.7627], ["La", 0.8334, 0.2022, 0.5809], ["O", 0.8565, 0.4661, 0.9006], ["O", 0.9844, 0.8056, 0.807], ["O", 0.3042, 0.2293, 0.7269], ["Si", 0.8565, 0.4183, 0.5137], ["O", 0.4946, 0.7211, 0.6844], ["O", 0.2585, 0.7653, 0.5924], ["O", 0.3201, 0.4422, 0.5407], ["O", 0.0142, 0.9579, 0.7119], ["O", 0.4294, 0.9758, 0.4773], ["O", 0.7041, 0.2206, 0.8977], ["O", 0.0971, 0.6426, 0.8959], ["O", 0.2449, 0.4076, 0.8494], ["O", 0.4294, 0.3098, 0.6115], ["O", 0.8017, 0.9766, 0.9391], ["O", 0.2247, 0.0185, 0.7288], ["La", 0.273, 0.1345, 0.5962], ["Si", 0.4395, 0.6036, 0.7033], ["Si", 0.2973, 0.1108, 0.7024], ["Si", 0.2202, 0.2788, 0.8345], ["O", 0.3654, 0.8887, 0.8783], ["O", 0.7596, 0.049, 0.6292], ["Si", 0.6783, 0.622, 0.5028], ["Si", 0.6593, 0.9251, 0.8009], ["O", 0.7682, 0.4921, 0.6893], ["O", 0.055, 0.1665, 0.7377], ["O", 0.5405, 0.4571, 0.812], ["Si", 0.36, 0.2964, 0.7641], ["La", 0.6987, 0.6952, 0.6846], ["O", 0.9576, 0.2621, 0.8976], ["La", 0.5789, 0.0472, 0.542], ["Si", 0.7155, 0.9169, 0.6254], ["O", 0.485, 0.5089, 0.9101], ["O", 0.378, 0.3522, 0.983], ["Si", 0.1199, 0.0394, 0.5192], ["O", 0.9657, 0.1821, 0.6345], ["O", 0.2777, 0.8216, 0.6676], ["O", 0.1667, 0.8719, 0.847], ["Si", 0.1113, 0.571, 0.9368], ["O", 0.4131, 0.6444, 0.7496], ["O", 0.3446, 0.8384, 0.9823], ["O", 0.7025, 0.816, 0.8288], ["La", 0.2179, 0.819, 0.925], ["Si", 0.0474, 0.9201, 0.8251], ["O", 0.1098, 0.2713, 0.8063], ["La", 0.9333, 0.5827, 0.6052], ["O", 0.2573, 0.01, 0.5263], ["Si", 0.8943, 0.8704, 0.9376], ["La", 0.8084, 0.1431, 0.8328], ["O", 0.0588, 0.5059, 0.6557], ["O", 0.1192, 0.5458, 0.5713]]}, "definitions": "The barrier for holes is the channel's valence edge less the insulator's, and that for electrons is the insulator's conduction edge less the channel's. By our own rule, the glass's valence edge passes over one filled level for every 20 anions, which in oxides usually puts it 0.2 to 0.7 eV under the highest, and with nitrogen can put it further. Its conduction edge passes over up to as many empty levels that are spread over fewer than ten atoms.", "run_times": ["r²SCAN and HSE06 on the channel's crystal in our DFT code (8 atoms): 322 s on 16 vCPUs (Intel Xeon).", "melt, quench and vibrations of the glass with PET-MAD, 6 runs (99 atoms): 2,179 to 2,580 s each on 4 vCPUs (AMD EPYC).", "r²SCAN relaxation of the glass in our DFT code, 6 runs (99 atoms): 121 to 336 s each on 16 vCPUs (AMD EPYC, Intel Xeon).", "levels of the glass in our DFT code, once with HSE06 and twice with dielectric-dependent PBE0, 6 runs (99 atoms): 197 to 767 s each on 16 vCPUs (AMD EPYC, Intel Xeon).", "melt and quench of the insulator on the channel with PET-MAD, 10 runs (243 atoms): 858 to 1,588 s each on 16 vCPUs (AMD EPYC, Intel Xeon).", "r²SCAN relaxation of the stack in our DFT code, 10 runs (243 atoms): 388 to 1,106 s each on 16 vCPUs (AMD EPYC, Intel Xeon)."]}